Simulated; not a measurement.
{"material": "Mo₂C on c-BN(110)", "family": "contacts to nitride semiconductors", "design": {"semiconductor": "c-BN", "face": "(110)", "contact": "Mo2C"}, "name": "Mo₂C on c-BN(110)", "semiconductor": "c-BN", "semiconductor_face": "(110)", "contact": "Mo2C", "contact_structure": "ζ-Fe₂N type", "contact_space_group": "Pbcn", "spin": "none, so any magnetic order is left out", "terminating_element": null, "segregated_element": null, "method": "Periodic cells of alternating semiconductor and contact, each with two interfaces and its own orientation of the contact, which takes the strain. The learned potential PET-MAD chose each cell's endings and arrangement. Our DFT code then relaxed all but the semiconductor's middle in r²SCAN (PAW, 480 eV). A barrier joins r²SCAN's Fermi level to the bulk's HSE06 band edges through the electrostatic potential in that middle, with spin–orbit coupling in the valence edge. It and the interface energy are means of the cell's two interfaces. The interface energy is against the bulk semiconductor and the strained contact, whose strain energy is the learned potential's, at the chemical potentials given, which are in the middle of any range that is left free, and against the pure element for any added atoms. That with no reservoir has each cell at the potentials that favour it least, of those that the two crystals allow. A relaxation has settled once its forces are under 0.12 eV/Å and the next step promises under 0.03 eV, or once they are under 0.35 eV/Å and two steps have gained under 0.03 eV.", "check_against_measurements": {"summary": "This method failed its comparison with measurements on such contacts. Against published electron barriers of 13 contacts on GaN and AlN, it was 1.16 eV off (root mean square), though studies of n-type and p-type layers differ by more than that among themselves. Within one study, the difference between two contacts was 1.00 eV off, which is worse than the 0.42 eV of predicting none. AlGaN₂, BN, most compounds and interface energies are unchecked. That comparison came before the search was made to favour stoichiometric faces, and a rerun of most of its cases was still worse than predicting none. The calculated gaps of GaN and AlN are 3.15 and 5.61 eV, against a measured 3.43 (Liu et al., MRS Proceedings) and 6.02 (Physical Review B 82, 075208, 2010). So these values are this method's, and aren't known to be a real contact's.", "properties": {}}, "notes": ["with one cell, the barrier is that of the arrangement found, and another search could give a different one", "every interface is clean and at 0 K; the search lets the outer 3 to 4 Å of each crystal mix, which for a reactive metal can take up most or all of the contact, as that may be only 11 Å thick", "the search is short and can miss the lowest arrangement, and the barriers have no image lowering or band bending", "the k-mesh is shifted to leave out the zone's centre, so states at a band's very edge aren't sampled; a negative barrier means that the Fermi level lies in the band, and its size is rough", "VASP supplied the band edges' small steps from the k-mesh to the true extrema, and the spin–orbit shift", "in choosing the cells, any more or less N than a stoichiometric face has was priced at whichever end of the semiconductor's range of chemical potentials favours it least"], "electron_barrier_eV": 2.69, "hole_barrier_eV": 3.1, "hse06_band_gap_eV": 5.78, "interface_energy_J_per_m2": 4.1, "interface_energy_with_no_reservoir_J_per_m2": 4.24, "values_are": "means over the cells", "cells_without_a_result": 0, "barrier_standard_error_eV": 0.27, "barrier_standard_error_is": "from the 0.27 eV by which such a contact's cells usually scatter", "chemical_potentials_against_the_elements_eV": {"B": -1.32, "N": -1.32, "Mo": -0.13, "C": -0.26}, "cells": [{"contact_face": "(001)", "contact_strains_percent": [3.4, -6.3], "area_angstrom2": 27.7, "formula": "C10B42Mo24N42", "electron_barrier_eV": 2.69, "hole_barrier_eV": 3.1, "interface_energy_J_per_m2": 4.1, "k_mesh": [6, 4, 1], "largest_force_eV_per_angstrom": 0.315, "relaxation_settled": true, "thickest_mixed_layer_angstrom": 0.0, "contact_atoms": 34, "contact_atoms_over_3.6_angstrom_from_the_semiconductors": 24, "structure_from_the_learned_potential": {"lattice_angstrom": [[2.555, 3.613, 0.0], [-5.11, 3.613, 0.0], [0.004, 1.821, 33.754]], "species": ["Mo", "Mo", "C", "C", "Mo", "Mo", "Mo", "Mo", "N", "N", "B", "B", "B", "N", "N", "B", "N", "B", "N", "B", "N", "B", "N", "B", "B", "N", "B", "N", "N", "N", "B", "B", "N", "N", "N", "B", "B", "B", "N", "N", "N", "B", "B", "B", "N", "N", "N", "B", "B", "B", "N", "N", "N", "B", "B", "B", "N", "N", "N", "B", "B", "B", "N", "N", "N", "B", "B", "B", "B", "N", "B", "N", "N", "B", "N", "B", "B", "N", "B", "N", "B", "B", "N", "N", "N", "B", "N", "B", "B", "B", "N", "N", "Mo", "Mo", "Mo", "Mo", "C", "C", "Mo", "Mo", "Mo", "Mo", "C", "C", "Mo", "Mo", "Mo", "Mo", "C", "C", "Mo", "Mo", "Mo", "Mo", "C", "C", "Mo", "Mo"], "cartesian_positions_angstrom": [[-2.497, 3.476, -12.466], [0.006, 1.782, -12.449], [-3.142, 5.407, -11.618], [-1.943, 1.6, -11.538], [-1.308, 5.246, -10.568], [1.283, 3.526, -10.419], [-3.882, 4.218, -10.159], [-1.258, 2.646, -9.918], [-1.269, 4.444, -8.368], [-1.29, 0.914, -8.302], [0.03, 3.65, -8.254], [-0.017, 0.073, -8.234], [-2.567, 3.643, -8.203], [-3.83, 4.459, -8.165], [-2.562, 6.293, -7.064], [-1.28, 5.401, -7.052], [0.01, 2.701, -7.012], [-1.274, 1.814, -7.009], [-2.559, 2.671, -7.01], [1.277, 1.808, -6.997], [-1.285, 4.505, -5.767], [-0.003, -0.012, -5.735], [-1.274, 0.899, -5.751], [0.002, 3.616, -5.73], [-2.562, 3.608, -5.72], [-3.839, 4.504, -5.728], [-1.281, 5.413, -4.467], [-2.56, 6.316, -4.472], [-0.0, 2.716, -4.466], [-2.556, 2.702, -4.47], [-1.271, 1.806, -4.461], [1.27, 1.8, -4.455], [-1.278, 4.517, -3.194], [-3.832, 4.517, -3.194], [-1.278, 0.903, -3.194], [-2.555, 3.613, -3.194], [-5.11, 3.613, -3.194], [0.0, 3.613, -3.194], [-2.555, 2.71, -1.916], [-2.555, 6.323, -1.916], [0.0, 2.71, -1.916], [-1.278, 5.42, -1.916], [1.278, 1.807, -1.916], [-1.278, 1.807, -1.916], [-1.278, 4.517, -0.639], [-3.832, 4.517, -0.639], [-1.278, 0.903, -0.639], [-2.555, 3.613, -0.639], [0.0, 0.0, -0.639], [0.0, 3.613, -0.639], [-2.555, 2.71, 0.639], [-2.555, 6.323, 0.639], [0.0, 2.71, 0.639], [-1.278, 5.42, 0.639], [-3.832, 5.42, 0.639], [-1.278, 1.807, 0.639], [-1.278, 4.517, 1.916], [-3.832, 4.517, 1.916], [-1.278, 0.903, 1.916], [-2.555, 3.613, 1.916], [-5.11, 3.613, 1.916], [0.0, 3.613, 1.916], [-2.555, 2.71, 3.194], [-2.555, 6.323, 3.194], [0.0, 2.71, 3.194], [-1.278, 5.42, 3.194], [1.278, 1.807, 3.194], [-1.278, 1.807, 3.194], [-2.552, 3.612, 4.455], [-1.278, 0.902, 4.466], [0.0, 0.0, 4.46], [-3.833, 4.515, 4.464], [-1.274, 4.512, 4.467], [0.003, 3.612, 4.463], [-2.557, 2.704, 5.725], [-1.284, 1.803, 5.719], [1.277, 1.808, 5.727], [-2.551, 6.316, 5.748], [-1.274, 5.413, 5.729], [-0.008, 2.701, 5.755], [-2.553, 3.619, 6.996], [0.001, 0.01, 7.004], [1.272, 4.484, 7.009], [-3.824, 4.511, 7.013], [-1.28, 4.486, 7.05], [-0.001, 3.595, 7.043], [-2.549, 2.66, 8.164], [-1.293, 1.838, 8.202], [-1.287, 5.494, 8.223], [1.311, 1.853, 8.25], [-2.558, 6.334, 8.295], [0.005, 2.637, 8.357], [0.025, 0.84, 9.911], [-2.601, 2.413, 10.156], [-2.548, 5.337, 10.412], [-0.027, 3.444, 10.556], [1.893, 3.409, 11.533], [-1.859, 3.606, 11.612], [-3.823, 3.594, 12.439], [-1.211, 1.676, 12.461], [-1.199, 4.429, 13.328], [1.33, 2.602, 13.332], [-1.856, 6.237, 14.196], [-0.592, 2.615, 14.22], [0.078, 0.808, 15.114], [-2.494, 2.617, 15.12], [0.053, 3.551, 15.97], [-2.51, 5.33, 15.969], [1.974, 3.522, 16.87], [-1.856, 3.522, 16.878], [-1.23, 1.718, 17.781], [-3.781, 3.548, 17.773], [-1.197, 4.427, 18.629], [1.339, 2.621, 18.632], [-1.866, 6.229, 19.527], [-0.58, 2.63, 19.551], [0.077, 0.816, 20.413], [-2.502, 2.606, 20.419]]}, "structure_relaxed_in_r2scan": {"lattice_angstrom": [[2.555, 3.613, 0.0], [-5.11, 3.613, 0.0], [0.016, 1.785, 33.81]], "species": ["Mo", "Mo", "C", "C", "Mo", "Mo", "Mo", "Mo", "N", "N", "B", "B", "B", "N", "N", "B", "N", "B", "N", "B", "N", "B", "N", "B", "B", "N", "B", "N", "N", "N", "B", "B", "N", "N", "N", "B", "B", "B", "N", "N", "N", "B", "B", "B", "N", "N", "N", "B", "B", "B", "N", "N", "N", "B", "B", "B", "N", "N", "N", "B", "B", "B", "N", "N", "N", "B", "B", "B", "B", "N", "B", "N", "N", "B", "N", "B", "B", "N", "B", "N", "B", "B", "N", "N", "N", "B", "N", "B", "B", "B", "N", "N", "Mo", "Mo", "Mo", "Mo", "C", "C", "Mo", "Mo", "Mo", "Mo", "C", "C", "Mo", "Mo", "Mo", "Mo", "C", "C", "Mo", "Mo", "Mo", "Mo", "C", "C", "Mo", "Mo"], "cartesian_positions_angstrom": [[-2.505, 3.593, -12.508], [0.016, 1.903, -12.496], [-3.135, 5.488, -11.625], [-1.909, 1.735, -11.566], [-1.262, 5.312, -10.653], [1.372, 3.642, -10.497], [-3.917, 4.332, -10.196], [-1.24, 2.772, -9.92], [-1.272, 4.444, -8.356], [-1.278, 0.93, -8.285], [0.043, 3.691, -8.231], [-0.02, 0.078, -8.232], [-2.572, 3.656, -8.203], [-3.832, 4.471, -8.18], [-2.562, 6.301, -7.052], [-1.286, 5.409, -7.054], [0.007, 2.716, -7.017], [-1.277, 1.83, -7.024], [-2.567, 2.682, -7.016], [1.273, 1.819, -7.014], [-1.286, 4.506, -5.758], [-0.001, -0.002, -5.742], [-1.277, 0.905, -5.744], [0.0, 3.617, -5.742], [-2.563, 3.604, -5.737], [-3.834, 4.509, -5.728], [-1.278, 5.414, -4.476], [-2.554, 6.313, -4.47], [-0.005, 2.706, -4.467], [-2.554, 2.701, -4.469], [-1.276, 1.801, -4.465], [1.275, 1.803, -4.466], [-1.278, 4.517, -3.194], [-3.832, 4.517, -3.194], [-1.278, 0.903, -3.194], [-2.555, 3.613, -3.194], [-5.11, 3.613, -3.194], [0.0, 3.613, -3.194], [-2.555, 2.71, -1.916], [-2.555, 6.323, -1.916], [0.0, 2.71, -1.916], [-1.278, 5.42, -1.916], [1.278, 1.807, -1.916], [-1.278, 1.807, -1.916], [-1.278, 4.517, -0.639], [-3.832, 4.517, -0.639], [-1.278, 0.903, -0.639], [-2.555, 3.613, -0.639], [0.0, 0.0, -0.639], [0.0, 3.613, -0.639], [-2.555, 2.71, 0.639], [-2.555, 6.323, 0.639], [0.0, 2.71, 0.639], [-1.278, 5.42, 0.639], [-3.832, 5.42, 0.639], [-1.278, 1.807, 0.639], [-1.278, 4.517, 1.916], [-3.832, 4.517, 1.916], [-1.278, 0.903, 1.916], [-2.555, 3.613, 1.916], [-5.11, 3.613, 1.916], [0.0, 3.613, 1.916], [-2.555, 2.71, 3.194], [-2.555, 6.323, 3.194], [0.0, 2.71, 3.194], [-1.278, 5.42, 3.194], [1.278, 1.807, 3.194], [-1.278, 1.807, 3.194], [-2.552, 3.61, 4.465], [-1.271, 0.895, 4.47], [0.004, -0.004, 4.462], [-3.834, 4.51, 4.467], [-1.274, 4.509, 4.467], [0.002, 3.612, 4.474], [-2.541, 2.706, 5.73], [-1.269, 1.803, 5.731], [1.286, 1.811, 5.738], [-2.544, 6.325, 5.739], [-1.264, 5.421, 5.737], [0.005, 2.706, 5.757], [-2.546, 3.628, 7.014], [0.016, 0.025, 7.017], [1.284, 4.495, 7.011], [-3.811, 4.529, 7.018], [-1.276, 4.501, 7.052], [0.005, 3.612, 7.051], [-2.543, 2.666, 8.18], [-1.285, 1.85, 8.202], [-1.288, 5.502, 8.234], [1.328, 1.891, 8.233], [-2.547, 6.356, 8.281], [0.012, 2.643, 8.356], [0.05, 0.957, 9.918], [-2.629, 2.514, 10.195], [-2.45, 5.437, 10.496], [0.027, 3.496, 10.65], [1.936, 3.53, 11.564], [-1.843, 3.67, 11.623], [-3.803, 3.694, 12.495], [-1.214, 1.772, 12.504], [-1.223, 4.536, 13.362], [1.318, 2.708, 13.356], [-1.874, 6.365, 14.236], [-0.606, 2.734, 14.25], [0.062, 0.918, 15.161], [-2.486, 2.684, 15.161], [0.061, 3.636, 16.002], [-2.514, 5.417, 15.99], [1.989, 3.594, 16.911], [-1.844, 3.595, 16.897], [-1.237, 1.803, 17.818], [-3.771, 3.636, 17.806], [-1.214, 4.528, 18.648], [1.347, 2.682, 18.647], [-1.882, 6.343, 19.557], [-0.595, 2.748, 19.572], [0.055, 0.916, 20.446], [-2.513, 2.702, 20.451]]}}], "notes_on_the_results": {"notes": ["the search could add or remove atoms at the chemical potentials given, as if from a reservoir, and the interface energy includes what that gained; had the two crystals been their only source, with pure elements left over, the same cells would give 4.24 J/m², or less if those elements reacted in turn"]}, "run_times": ["structure search with the learned potential PET-MAD, 2 runs (118 to 156 atoms): 624 to 780 s each on 16 vCPUs (AMD EPYC, Intel Xeon).", "r²SCAN relaxation in our DFT code (118 atoms): 154 s on 16 vCPUs (Intel Xeon).", "r²SCAN single point in our DFT code (118 atoms): 333 s on 16 vCPUs (Intel Xeon)."]}